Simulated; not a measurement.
{"material": "amorphous MgAl₂O₄", "defect": "Y in place of Al", "method": "These results are calculated by density functional theory, in the hybrid HSE06 unless a key names another functional. The film is modelled by 6 periodic cells, with no surface, which were chosen from 8 for a low energy and a wide gap. First the learned potential PET-MAD-S 1.6 quenched them from the melt at about 60 K/ps, with springs to keep hot anions from pairing. r²SCAN then aged each by keeping whichever of over 100 local disturbances lowered it, and r²SCAN+rVV10 relaxed it to zero stress. Plain r²SCAN then relaxed its atoms once more. Each site is a random Al atom of a cell. The film only relaxes about the defect, and isn't melted or annealed with it, so an impurity that was there during growth may be bonded otherwise. Our plane-wave PAW DFT code relaxed each charge at fixed volume and spin, first in r²SCAN (500 eV) from distorted starts and from the neighbouring charges' structures, and then in HSE06 (450 eV) from the best of those, at the k-point (¼, ¼, ¼), with Γ too for the band edges. Spin–orbit coupling and zero-point motion are left out. Charged cells have Kumagai and Oba's correction, and vertical levels that of Gake et al., both in our own code, with the film's dielectric constants from perturbation theory in r²SCAN, at Γ in one to three of its cells.", "known_error": "In our tests, mostly on vacancies, H and main-group guests in oxides and nitrides, a site's thermodynamic level in HSE06 moved by 0.05 eV in VASP at the same structures (root mean square), by 0.2 in a cell four times as large, and by 0.2 with 60% more starts, which moved a mean of six sites by 0.1. Most hardly moved, and a few by 1 eV or more. Those starts moved HSE06's vertical levels by 0.4 eV, and formation energies in both HSE06 and r²SCAN by 0.2, apart from two sites in Si₃N₄. Where we compared them, HSE06's gaps of such cells lay from about 1.5 eV under measured ones (SiO₂ and AlN) to about 1 over (Nb₂O₅), so whether a level near an edge is in a real film's gap isn't settled.", "check_against_measurements": "In HSE06, eleven vertical levels in amorphous oxides were 0.9 eV from measured absorption, photoemission and detrapping energies (root mean square), which misses our bar of 0.6, though an absorption also has the attraction that these leave out. The error in a change was 1.2 eV, against 2.1 for predicting none. HSE06's thermodynamic levels in two silicate glasses failed against redox potentials in melts: under 80% of pairs were in order, and changes were worse than predicting none. A melt compensates each charge and these cells don't, and the errors follow the defect's charge, by about 1 eV for each unit.", "definitions": "A level is the Fermi level at which two relaxed charges are equal in energy, whatever barrier lies between them. A vertical level keeps the atoms of its first charge, and has no attraction between electron and hole. Each method's edges are its own highest filled and lowest empty levels of the same cell with nothing added. They can be tail states, and they and the film's own traps can lie on the miscoordinated atoms that a fast quench leaves. U is the level at which a charge gains an electron less that at which it loses one. It is given only at sites where every carrier is on or beside the defect, and the spin on the Y changes in both steps with no bond between anions made or broken, so its mean needn't be the difference of the mean levels. A carrier counts as spread if under about half of it lies in a sphere of 15 atoms' volume. So small a cell can't hold a shallow, hydrogen-like state. A state with no unpaired electron is spin-restricted. Each method has its own state of each charge, which is the lowest that it found, except that one with a spread carrier has to be 0.7 eV lower to count, and one with a carrier trapped elsewhere 0.5 eV. Charges that weren't tried can be lower, as the film itself can trap further carriers. A bond is any contact within 0.45 Å of the covalent radii's sum that no third atom bridges at over 80°. Formation energies have the Fermi level at the method's own valence edge, and exchange atoms with hcp Y and fcc Al. They leave out what the glass itself gained, where undoing the defect shows a gain. If the Y held all the change, its formal valence would be the charge plus 3.", "charges_tried": ["+1", "0", "−1"], "sites": 6, "levels": [{"charges": "+1/0", "above_valence_edge_in_hse06_ev": {"mean": 0.72, "standard_deviation": 0.34, "sites": 6}, "below_conduction_edge_in_hse06_ev": {"mean": 4.45, "standard_deviation": 0.48, "sites": 6}, "above_valence_edge_by_site_in_hse06_ev": [0.43, 0.22, 0.8, 0.96, 0.81, 1.13], "above_valence_edge_where_all_carriers_are_on_or_beside_the_defect_in_hse06_ev": {"mean": 0.32, "standard_deviation": 0.15, "sites": 2}, "above_valence_edge_in_r2scan_ev": {"mean": 0.02, "standard_deviation": 0.27, "sites": 6}, "notes_on_hse06": ["At 4 of the 6 sites a carrier lies mainly on the film's atoms beyond the defect's first neighbours at charge +1, in a trap that the film has anyway or that the defect made.", "At 2 of the 6 sites the spin changes on the atoms beside the Y, and hardly on the Y itself."]}, {"charges": "0/−1", "above_valence_edge_in_hse06_ev": {"mean": 5.5, "standard_deviation": 0.3, "sites": 6}, "below_conduction_edge_in_hse06_ev": {"mean": -0.33, "standard_deviation": 0.21, "sites": 6}, "above_valence_edge_by_site_in_hse06_ev": [5.76, 5.77, 5.15, 5.51, 5.7, 5.12], "above_valence_edge_where_all_carriers_are_on_or_beside_the_defect_in_hse06_ev": {"mean": 5.59, "standard_deviation": 0.3, "sites": 4}, "above_valence_edge_in_r2scan_ev": {"mean": 4.59, "standard_deviation": 0.29, "sites": 6}, "notes_on_hse06": ["At all 6 sites it lies above the conduction edge, so charge −1 is at best metastable.", "At 2 of the 6 sites a carrier lies mainly on the film's atoms beyond the defect's first neighbours at charge −1, in a trap that the film has anyway or that the defect made."]}], "vertical_levels": [{"from_charge": "+1", "to_charge": "0", "above_valence_edge_in_hse06_ev": {"mean": 1.89, "standard_deviation": 0.11, "sites": 2}, "below_conduction_edge_in_hse06_ev": {"mean": 3.46, "standard_deviation": 0.12, "sites": 2}, "above_valence_edge_by_site_in_hse06_ev": [1.97, 1.81, null, null, null, null], "notes_on_hse06": ["At 4 of the 6 sites there is no value, as a carrier lay away from the defect, the orbital nearest the gap wasn't the defect's, the changed state wasn't found on it, or a calculation failed. The mean leaves such sites out."]}, {"from_charge": "−1", "to_charge": "0", "above_valence_edge_in_hse06_ev": {"mean": 4.02, "standard_deviation": 0.02, "sites": 2}, "below_conduction_edge_in_hse06_ev": {"mean": 1.23, "standard_deviation": 0.15, "sites": 2}, "above_valence_edge_by_site_in_hse06_ev": [4.01, null, null, null, 4.03, null], "notes_on_hse06": ["At 4 of the 6 sites there is no value, as a carrier lay away from the defect, the orbital nearest the gap wasn't the defect's, the changed state wasn't found on it, or a calculation failed. The mean leaves such sites out."]}], "states_in_hse06": [{"charge": "+1", "sites_by_where_its_carriers_lie": {"some trapped elsewhere in the film": 4, "on or beside the defect": 2}, "sites_where_it_is_the_lowest_of_the_charges_tried_somewhere_in_the_gap": 6, "sites_by_unpaired_electrons": {"1": 6}, "sites_by_element_with_most_spin": {"O": 6}, "the_guests_spin_and_bonds_are_of": "the 2 of these sites with no carrier elsewhere", "spin_on_the_added_Y_where_the_state_has_unpaired_electrons": {"mean": 0.0, "standard_deviation": 0.01, "sites": 2}, "bonds_of_the_added_Y": {"O": {"mean_number": 6.0, "mean_length_angstrom": 2.26}}, "formation_energy_in_r2scan_ev": {"mean": -0.2, "standard_deviation": 0.65, "sites": 6}}, {"charge": "0", "sites_where_it_is_the_lowest_of_the_charges_tried_somewhere_in_the_gap": 6, "sites_by_unpaired_electrons": {"0": 6}, "bonds_of_the_added_Y": {"O": {"mean_number": 6.0, "mean_length_angstrom": 2.3}}, "formation_energy_in_r2scan_ev": {"mean": -0.18, "standard_deviation": 0.58, "sites": 6}}, {"charge": "−1", "sites_by_where_its_carriers_lie": {"on or beside the defect": 4, "some trapped elsewhere in the film": 2}, "sites_where_it_is_the_lowest_of_the_charges_tried_somewhere_in_the_gap": 0, "sites_by_unpaired_electrons": {"1": 6}, "sites_by_element_with_most_spin": {"Y": 3, "Al": 2, "Mg": 1}, "the_guests_spin_and_bonds_are_of": "the 4 of these sites with no carrier elsewhere", "spin_on_the_added_Y_where_the_state_has_unpaired_electrons": {"mean": 0.26, "standard_deviation": 0.05, "sites": 4}, "bonds_of_the_added_Y": {"O": {"mean_number": 6.0, "mean_length_angstrom": 2.38}, "Mg": {"mean_number": 0.2, "mean_length_angstrom": 3.24}}, "formation_energy_in_r2scan_ev": {"mean": 4.42, "standard_deviation": 0.67, "sites": 6}}], "film": {"cells": 6, "atoms_in_a_cell": {"Al": 30, "Mg": 15, "O": 60}, "atoms_of_all_its_cells_by_number_of_bonds_in_r2scan": {"Al": {"4": 115, "5": 57, "6": 8}, "Mg": {"4": 20, "5": 57, "6": 13}, "O": {"2": 4, "3": 202, "4": 148, "5": 6}}, "density_in_r2scan_rvv10_g_per_cm3": 3.08, "static_dielectric_constant_in_r2scan": 8.49, "electronic_dielectric_constant_in_r2scan": 2.8, "gap_in_hse06_ev": 5.17, "gap_in_r2scan_ev": 4.1, "cells_found_to_trap_one_hole_stably_with_nothing_added_in_hse06": "6 of 6", "level_of_that_hole_above_valence_edge_in_hse06_ev": {"mean": 0.69, "standard_deviation": 0.19, "sites": 6}, "cells_found_to_trap_one_electron_stably_with_nothing_added_in_hse06": "1 of 6"}, "run_times": ["a batch of r²SCAN relaxations in our DFT code, 77 runs (105 atoms): 10 to 600 s each on 16 vCPUs (AMD EPYC, Intel Xeon).", "a batch of r²SCAN single points in our DFT code, 6 runs (105 atoms): 8 to 11 s each on 16 vCPUs (AMD EPYC).", "a batch of HSE06 relaxations in our DFT code, 34 runs (105 atoms): 53 to 1,114 s each on 16 vCPUs (AMD EPYC).", "a batch of HSE06 single points in our DFT code, 9 runs (105 atoms): 19 to 116 s each on 16 vCPUs (AMD EPYC)."]}